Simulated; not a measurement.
{"series": "Ions by the loss of NMe3 from GaClₙ(NMe3), in the gas", "what_changes": "the number of Cl ligands, n", "about": "These values are gathered from the members' own records, and the series may have further members that aren't given here. A pair of members is compared in the methods that have both. The methods disagree on it if two put it in opposite orders, each by more than any stated margin, and it's otherwise too close to tell if one is within that margin. Signs are counted likewise. A percentage is null where the mean size is within the margin. Agreement between methods doesn't show that they're right.", "quantities": [{"quantity": "the threshold at 0 K of dissociative ionisation, in eV", "methods_and_checks": ["A threshold is the least energy that an electron has to bring for the parts at rest, with no barrier or resonance calculated, and a negative one means that the step gives out energy. Single points in PySCF, in a triple-zeta basis with diffuse functions (quadruple zeta for CCSD(T)), on ωB97X-D3(BJ) structures, with a shared spin–orbit shift and, unless the value is vertical, zero-point energy. A member may never have been made. Each ion has the lowest form that any start reached. Other isomers weren't searched for, and may lie lower. The check that follows covers only the members that are marked as within it. On 16 measured thresholds of dissociative ionisation (of halomethanes, three hydrides and three carbonyls), ωB97M-V is off by a mean of 0.25 eV (2.1%), which passes the limit of 3% that was set beforehand, as do its trends."], "members": [{"member": "e⁻ + Ga(NMe3) → Ga⁺ + NMe3 + 2 e⁻", "ωB97M-V": 6.35, "PBE0-D3(BJ)": 6.59, "r²SCAN-D4": 6.74, "B2GP-PLYP-D3(BJ)": 6.51, "CCSD(T)": 6.48}, {"member": "e⁻ + GaCl(NMe3) → GaCl⁺ + NMe3 + 2 e⁻", "ωB97M-V": 10.48, "PBE0-D3(BJ)": 10.41, "r²SCAN-D4": 10.44, "B2GP-PLYP-D3(BJ)": 10.48, "CCSD(T)": 10.54}, {"member": "e⁻ + GaCl2(NMe3) → GaCl2⁺ + NMe3 + 2 e⁻", "ωB97M-V": 9.33, "PBE0-D3(BJ)": 9.37, "r²SCAN-D4": 9.51, "B2GP-PLYP-D3(BJ)": 9.4, "CCSD(T)": 9.44}], "agreement": {"margin": 0.05, "all methods": {"on_each_member's_sign": {"agree": 3, "disagree": 0}, "on_each_pair's_order": {"agree": 3, "disagree": 0}}, "PBE0-D3(BJ) against ωB97M-V": {"on_each_member's_sign": {"agree": 3, "disagree": 0}, "on_each_pair's_order": {"agree": 3, "disagree": 0}, "mean_difference": 0.07, "mean_absolute_difference_as_percent_of_the_mean_size": 1.3, "mean_absolute_difference_in_changes_between_members_as_percent_of_their_mean_size": 7.5}, "r²SCAN-D4 against ωB97M-V": {"on_each_member's_sign": {"agree": 3, "disagree": 0}, "on_each_pair's_order": {"agree": 3, "disagree": 0}, "mean_difference": 0.177, "mean_absolute_difference_as_percent_of_the_mean_size": 2.3, "mean_absolute_difference_in_changes_between_members_as_percent_of_their_mean_size": 10.4}, "B2GP-PLYP-D3(BJ) against ωB97M-V": {"on_each_member's_sign": {"agree": 3, "disagree": 0}, "on_each_pair's_order": {"agree": 3, "disagree": 0}, "mean_difference": 0.0767, "mean_absolute_difference_as_percent_of_the_mean_size": 0.9, "mean_absolute_difference_in_changes_between_members_as_percent_of_their_mean_size": 3.9}, "CCSD(T) against ωB97M-V": {"on_each_member's_sign": {"agree": 3, "disagree": 0}, "on_each_pair's_order": {"agree": 3, "disagree": 0}, "mean_difference": 0.1, "mean_absolute_difference_as_percent_of_the_mean_size": 1.1, "mean_absolute_difference_in_changes_between_members_as_percent_of_their_mean_size": 1.7}}}, {"quantity": "the threshold at 0 K of dissociative attachment, with the electron on what remains, in eV", "methods_and_checks": ["A threshold is the least energy that an electron has to bring for the parts at rest, with no barrier or resonance calculated, and a negative one means that the step gives out energy. Single points in PySCF, in a triple-zeta basis with diffuse functions (quadruple zeta for CCSD(T)), on ωB97X-D3(BJ) structures, with a shared spin–orbit shift and, unless the value is vertical, zero-point energy. A member may never have been made. Each ion has the lowest form that any start reached. Other isomers weren't searched for, and may lie lower. Thresholds of attachment aren't checked against measurements."], "members": [{"member": "e⁻ + Ga(NMe3) → Ga⁻ + NMe3", "note": "One determinant may give only part of the spin–orbit lowering of the free Ga⁻, so thresholds that produce it may be too high.", "ωB97M-V": 0.26, "PBE0-D3(BJ)": 0.22, "r²SCAN-D4": 0.16, "B2GP-PLYP-D3(BJ)": 0.39, "CCSD(T)": 0.25}, {"member": "e⁻ + GaCl(NMe3) → GaCl⁻ + NMe3", "ωB97M-V": 0.4, "PBE0-D3(BJ)": 0.32, "r²SCAN-D4": 0.28, "B2GP-PLYP-D3(BJ)": 0.47, "CCSD(T)": 0.41}, {"member": "e⁻ + GaCl2(NMe3) → GaCl2⁻ + NMe3", "ωB97M-V": -1.9, "PBE0-D3(BJ)": -1.79, "r²SCAN-D4": -1.7, "B2GP-PLYP-D3(BJ)": -1.74, "CCSD(T)": -1.78}], "agreement": {"margin": 0.05, "all methods": {"on_each_member's_sign": {"agree": 3, "disagree": 0}, "on_each_pair's_order": {"agree": 3, "disagree": 0}}, "PBE0-D3(BJ) against ωB97M-V": {"on_each_member's_sign": {"agree": 3, "disagree": 0}, "on_each_pair's_order": {"agree": 3, "disagree": 0}, "mean_difference": -0.00333, "mean_absolute_difference_as_percent_of_the_mean_size": 9.0, "mean_absolute_difference_in_changes_between_members_as_percent_of_their_mean_size": 8.3}, "r²SCAN-D4 against ωB97M-V": {"on_each_member's_sign": {"agree": 3, "disagree": 0}, "on_each_pair's_order": {"agree": 3, "disagree": 0}, "mean_difference": -0.00667, "mean_absolute_difference_as_percent_of_the_mean_size": 16.4, "mean_absolute_difference_in_changes_between_members_as_percent_of_their_mean_size": 13.9}, "B2GP-PLYP-D3(BJ) against ωB97M-V": {"on_each_member's_sign": {"agree": 3, "disagree": 0}, "on_each_pair's_order": {"agree": 3, "disagree": 0}, "mean_difference": 0.12, "mean_absolute_difference_as_percent_of_the_mean_size": 14.1, "mean_absolute_difference_in_changes_between_members_as_percent_of_their_mean_size": 3.9}, "CCSD(T) against ωB97M-V": {"on_each_member's_sign": {"agree": 3, "disagree": 0}, "on_each_pair's_order": {"agree": 3, "disagree": 0}, "mean_difference": 0.04, "mean_absolute_difference_as_percent_of_the_mean_size": 5.5, "mean_absolute_difference_in_changes_between_members_as_percent_of_their_mean_size": 5.7}}}]}